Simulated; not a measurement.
{"molecule": "BiCl3", "what": "The cross section and rate for the ionisation of bismuth trichloride by electrons, with its polarisability, in the gas", "formula": "BiCl3", "about": "Each species is calculated as one molecule in vacuum, in its lowest form found. Molecules are chosen to fill series, and some have never been made.", "series": ["The ions of MCl3, in the gas", "The ions of BiX3, in the gas", "The ions of BiClₙ, in the gas"], "method": {"structure": "The lowest form found of the neutral, a singlet, from starts that the learned potential OrbMol-v2 proposed. It was relaxed in ωB97X-D3(BJ), in PySCF.", "cross_section": "The binary-encounter-Bethe (BEB) model of Kim and Rudd (Phys. Rev. A 50, 3954), a formula with no fitted constant, on the binding and kinetic energies of Hartree–Fock orbitals from PySCF 2.15.1. Those are in def2-TZVP. The level with the largest share (92%) of the orbital that ωB97X-D3(BJ)'s ion lacks is moved to ωB97M-V's vertical ionisation energy, as is any that lies above that, and the others keep Hartree–Fock's energies, which are often too deep. The rates depend strongly on those levels, so they're rougher than the peak. It's the total over all the ions that a collision gives, but leaves out excitation followed by autoionisation. Orbitals of like energies are listed together. Atoms beyond Ne have that basis uncontracted, and SBKJC core potentials, after Huo and Kim (Chem. Phys. Lett. 319, 576). Ionisation from those cores is left out.", "on_G₀W₀'s_levels": "The same sum, on ωB97X-D3(BJ)'s orbitals in that basis, with their binding energies from PySCF's G₀W₀ (density-fitted, by analytic continuation), and with no level moved. Each estimates a band of the photoelectron spectrum, without spin–orbit coupling, though beyond about 20 eV a real band often breaks up into satellites. Levels that DFT puts deeper than 40 eV only keep DFT's energies, and are marked so. A level's make-up is Löwdin's, in the free atoms' orbitals.", "dipole_and_polarisability": "ωB97M-V without its VV10 term, in PySCF, with all electrons in x2c-TZVPPall and diffuse functions. The polarisability is the electronic part alone, from the dipole in small static fields."}, "checks_against_measurements": ["On 13 measured peak cross sections of main-group molecules (etchants, CO2 and halides of Si, Ga, Ge and Sn), BEB on Hartree–Fock's levels is off by a mean of 1.54 Å² (20.6%), and it misses the limits that were set beforehand (20% in values, 50% in their differences, and 85% of those with the right sign). Its mean signed error is -9.8%, and its largest is 3.71 Å². Its differences between related molecules are 38% off, and 10 of the 11 that are clearly not zero have the right sign. On those 13, BEB on G₀W₀'s levels is off by 22.7%, and misses the limits too. On 7 more (alcohols, oxides of nitrogen and C2H2), which are too few to judge, the two are off by 12.5% and 20.6%, or 16.1% and 19.5% with a rough value for SiMe4.", "The rates, and the cross sections away from the peak, aren't checked.", "On 240 measured photoelectron bands up to 20 eV, of 50 small closed-shell molecules with no metal (matched in order), G₀W₀ is off by a mean of 0.24 eV (1.6%) and at most 1.0 eV, which passes the limit of 3% that was set beforehand. On 58 measured first bands of closed shells, many with heavy atoms, G₀W₀ is off by a mean of 0.15 eV (1.3%) and at most 0.5 eV, which passes the limit of 3% that was set beforehand. Radicals' aren't checked.", "On 16 measured polarisabilities (of hydrides, halides, three metallocenes and OsO4), ωB97M-V is off by a mean of 0.31 Å³ (3.6%), which passes the limit of 6% that was set beforehand, as do its trends. It had no case like this one, so this counts as unchecked."], "vertical_ionisation_energy_eV": {"ωB97M-V": 10.86, "PBE0-D3(BJ)": 10.65, "r²SCAN-D4": 10.52, "B2GP-PLYP-D3(BJ)": 10.78, "CCSD(T)": 10.82}, "Hartree–Fock_orbitals_[binding_eV,kinetic_eV,electrons]": [[11.3, 21.2, 2, "moved to the ionisation energy"], [12.4, 23.9, 6], [13.0, 22.1, 4], [13.9, 18.6, 2], [14.5, 19.8, 4], [21.2, 13.3, 2], [29.2, 14.6, 4], [30.3, 12.2, 2]], "BEB_cross_section_Å²": {"12 eV": 0.153, "15 eV": 1.76, "20 eV": 5.25, "30 eV": 9.57, "50 eV": 12.8, "70 eV": 13.3, "100 eV": 12.6, "200 eV": 9.58, "500 eV": 5.42, "1000 eV": 3.23}, "its_peak": {"eV": 66, "Å²": 13.3}, "BEB_rate_coefficient_for_Maxwellian_electrons_m³_per_s": {"kT = 2 eV": {"value": 2.3e-16, "with_the_methods'_highest_and_lowest_ionisation_energies": [2.3e-16, 2.5e-16]}, "kT = 3 eV": {"value": 2.4e-15, "with_the_methods'_highest_and_lowest_ionisation_energies": [2.4e-15, 2.5e-15]}, "kT = 5 eV": {"value": 1.7e-14, "with_the_methods'_highest_and_lowest_ionisation_energies": [1.7e-14, 1.8e-14]}, "kT = 10 eV": {"value": 9.5e-14, "with_the_methods'_highest_and_lowest_ionisation_energies": [9.5e-14, 9.6e-14]}}, "on_G₀W₀'s_levels": {"G₀W₀_levels_[binding_eV,kinetic_eV,electrons,make-up]": [[11.0, 22.5, 2, "74% Cl 3p"], [11.6, 24.2, 6, "99% Cl 3p"], [12.1, 22.2, 4, "99% Cl 3p"], [13.0, 18.0, 2, "72% Cl 3p, 23% Bi 6p"], [13.7, 19.7, 4, "76% Cl 3p"], [19.5, 13.8, 2, "56% Bi 6s, 22% Cl 3s"], [24.8, 14.7, 4, "91% Cl 3s"], [25.9, 11.7, 2, "72% Cl 3s, 21% Bi 6s"]], "BEB_cross_section_Å²": {"12 eV": 0.251, "15 eV": 2.58, "20 eV": 6.4, "30 eV": 11.2, "50 eV": 14.6, "70 eV": 14.9, "100 eV": 14.0, "200 eV": 10.5, "500 eV": 5.91, "1000 eV": 3.51}, "its_peak": {"eV": 64, "Å²": 14.9}, "BEB_rate_coefficient_for_Maxwellian_electrons_m³_per_s": {"kT = 2 eV": 3.3e-16, "kT = 3 eV": 3.1e-15, "kT = 5 eV": 2.2e-14, "kT = 10 eV": 1.1e-13}, "agreement": "Its first level, at 11.00 eV, is 1% above ωB97M-V's vertical ionisation energy without its spin–orbit shift. Its peak is 12% above that on Hartree–Fock's levels, and its rate at kT = 3 eV is 33% above theirs."}, "in_ωB97M-V": {"dipole_moment_D": 3.83, "mean_polarisability_Å³": 13.0}, "atoms_in_ωB97X-D3(BJ)_Å": "Bi 0.000 0.000 0.000; Cl -1.316 1.532 1.306; Cl 0.141 1.338 -1.994; Cl 2.146 0.586 0.914", "run_times": ["ωB97X-D3(BJ) relaxations of a neutral species, with its vibrations, and its single points in four functionals and with spin–orbit coupling, and its ions at that structure, its Hartree–Fock orbitals and its dipole in small fields, in PySCF (4 atoms): 529 s on 4 vCPUs (AMD EPYC).", "ωB97X-D3(BJ) single points of a neutral and its cation, with the neutral's Hartree–Fock orbitals and G0W0 levels, in PySCF (4 atoms): 48 s on 4 vCPUs (AMD EPYC)."]}